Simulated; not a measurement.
{"formula": "Mo3Al8", "space_group": "C2/m", "property": "Seebeck coefficient against doping and temperature", "of": {"carriers": "holes"}, "method": {"name": "Boltzmann equation at a constant relaxation time, on HSE06's bands with spin–orbit coupling, as our own script fitted them to its levels and r²SCAN's", "program": "The DFT code and BoltzTraP2 26.3.1", "known_error": "In our tests on five undoped semimetals at 300 K, it had the wrong sign in two, and missed the measured coefficients by 8 to 79 μV/K, while it gave another, Fe₂VAl, a false gap of about 1 eV. Our only test on a doped crystal whose bands overlap by over 0.1 eV in r²SCAN was Cu₃SbSe₄, which is really a semiconductor, and there it missed measured coefficients by up to 370 μV/K."}, "notes": ["BoltzTraP2 interpolated the bands from 307 k-points that symmetry leaves distinct, and misses further points near the edges by about 2 meV.", "In an intermetallic compound of a transition metal, HSE06 can make the gap far too wide.", "The undoped values hang on the gap, and the coefficient above all on the assumption that electrons and holes have the same relaxation time.", "Each mass is that of one parabolic band with as many holes and the same conductivity or Seebeck coefficient. Those are of the holes alone, and count the undoped crystal's own among them.", "The values without an axis are for grains of all orientations side by side. In so low a symmetry the axes are the conductivity's principal ones, which are found anew at each doping and temperature.", "While one sign of carrier conducts, the coefficient depends on how the relaxation time changes with energy, and not on its length. The second set of values has scattering in proportion to the density of states, which in doped crystals missed measurements by more, nearly always falling short, and sometimes had the wrong sign.", "Doping only moves the Fermi level in the static crystal's bands, which is crude at 10²¹ per cm³. Phonon drag and polarons are left out, and whether the crystal can be so doped or so heated isn't calculated."], "caution": "Some of these results are doubtful; see the notes after them.", "structure": {"cell": {"a": 9.175, "b": 3.632, "c": 10.026, "beta": 100.91}, "sites": [["Mo", "2a", 0, 0, 0], ["Mo", "4i", 0.0947, 0, 0.6595], ["Al", "4i", 0.1865, 0, 0.2777], ["Al", "4i", 0.2724, 0, 0.9098], ["Al", "4i", 0.3681, 0, 0.5417], ["Al", "4i", 0.4603, 0, 0.1795]], "relaxed_in": "r²SCAN", "starting_structure": "a calculated one from the Materials Project"}, "values": {"net_doping_per_cm3": [1e+18, 1e+19, 1e+20, 1e+21], "seebeck_coefficient_microvolt_per_K": {"300 K": [167, 344, 170, 63], "600 K": [-152, -48, 241, 116], "900 K": [-135, -121, 72, 148]}, "seebeck_coefficient_with_scattering_by_density_of_states_microvolt_per_K": {"300 K": [-284, 199, 107, -4], "600 K": [-192, -203, 13, 27], "900 K": [-154, -159, -170, 18]}, "seebeck_coefficient_by_axis_microvolt_per_K": {"best conducting": {"300 K": [242, 348, 174, 67], "600 K": [-195, -75, 249, 105], "900 K": [-158, -147, 86, 130]}, "second": {"300 K": [15, 333, 164, 60], "600 K": [-118, -55, 213, 130], "900 K": [-123, -109, 3, 173]}, "third": {"300 K": [240, 344, 168, 57], "600 K": [-97, 28, 253, 126], "900 K": [-96, -75, 141, 160]}}, "conductivity_over_relaxation_time_1e18_per_ohm_m_s": {"300 K": [0.049, 0.28, 2.6, 17], "600 K": [1.0, 0.84, 2.1, 15], "900 K": [3.4, 3.2, 2.7, 12]}, "conductivity_over_relaxation_time_by_axis_1e18_per_ohm_m_s": {"best conducting": {"300 K": [0.066, 0.42, 4.0, 29], "600 K": [1.5, 1.2, 3.2, 23], "900 K": [4.9, 4.6, 3.8, 18]}, "second": {"300 K": [0.048, 0.21, 1.9, 12], "600 K": [1.0, 0.88, 1.5, 11], "900 K": [3.4, 3.2, 2.6, 9.6]}, "third": {"300 K": [0.033, 0.21, 1.9, 11], "600 K": [0.54, 0.49, 1.5, 10], "900 K": [1.9, 1.8, 1.8, 9.0]}}, "undoped_seebeck_coefficient_microvolt_per_K": {"300 K": -235, "600 K": -159, "900 K": -136}, "undoped_seebeck_coefficient_with_scattering_by_density_of_states_microvolt_per_K": {"300 K": -281, "600 K": -190, "900 K": -153}, "undoped_seebeck_coefficient_by_axis_microvolt_per_K": {"best conducting": {"300 K": -323, "600 K": -201, "900 K": -159}, "second": {"300 K": -157, "600 K": -126, "900 K": -124}, "third": {"300 K": -155, "600 K": -108, "900 K": -98}}, "undoped_conductivity_over_relaxation_time_1e18_per_ohm_m_s": {"300 K": 0.058, "600 K": 1.0, "900 K": 3.4}, "undoped_conductivity_over_relaxation_time_by_axis_1e18_per_ohm_m_s": {"best conducting": {"300 K": 0.081, "600 K": 1.5, "900 K": 4.9}, "second": {"300 K": 0.058, "600 K": 1.0, "900 K": 3.5}, "third": {"300 K": 0.034, "600 K": 0.55, "900 K": 1.9}}, "undoped_carriers_of_each_sign_per_cm3": {"300 K": 4e+17, "600 K": 9e+18, "900 K": 3.6e+19}, "fermi_level_below_the_valence_band_top_eV": {"300 K": [-0.1, -0.04, 0.04, 0.17], "600 K": [-0.15, -0.13, -0.02, 0.14], "900 K": [-0.19, -0.18, -0.1, 0.1]}, "conductivity_mass_in_electron_masses": {"300 K": [1.0, 1.0, 1.1, 1.6], "600 K": [1.4, 1.4, 1.4, 1.9], "900 K": [1.9, 1.9, 1.9, 2.4]}, "seebeck_mass_in_electron_masses": {"300 K": [1.5, 1.5, 1.6, 2.2], "600 K": [1.8, 1.8, 1.9, 2.2], "900 K": [2.0, 2.0, 2.0, 2.1]}, "highest_power_factor_over_relaxation_time_1e10_W_per_m_K2_s": {"300 K": 7.8, "600 K": 20, "900 K": 27}, "doping_at_that_power_factor_per_cm3": {"300 K": 2e+20, "600 K": 6e+20, "900 K": 1e+21}, "seebeck_coefficient_at_that_power_factor_microvolt_per_K": {"300 K": 131, "600 K": 143, "900 K": 148}, "gap_of_these_bands_eV": 0.18}, "ground_state": {"method": "r²SCAN", "program": "dft", "energy_above_hull_meV_per_atom": 0, "magnetic_order": "none"}, "notes_on_the_results": {"notes": ["The bands are r²SCAN's, corrected by a fit to HSE06's own levels at 78 k-points. Near the edges the fit misses a point that is left out of it by about 16 meV, on average.", "The bands have a gap of 0.18 eV, against an overlap of 0.12 eV in r²SCAN with spin–orbit coupling.", "Within 0.3 eV of their top, the valence bands have maxima at a point near k = (0.01, 0.44, 0) (2 valleys) and at the zone-boundary point k = (1, 0, 0) (one valley, 0.22 eV lower). Here k is in the reciprocal axes of the conventional cell. Near the conduction band's bottom the fit misses one of HSE06's own levels by 35 meV. Valleys with a barrier of under 15 meV between them count as one.", "If the real crystal has a gap, even HSE06 may leave it too narrow or closed, since the structure was relaxed without one, which can move the bonds that set it.", "The undoped crystal's own electrons and holes change the coefficient by 10 μV/K or more up to 10¹⁸ per cm³ at 300 K, up to 10²⁰ at 600 K and up to 10²⁰ at 900 K, and the second set's often at heavier doping and lower temperature too. Those values, of which some even have their sign reversed, hang on the gap, and on giving electrons and holes the same relaxation time.", "The highest power factor is sought among the dopings of 10¹⁷ to 10²¹ per cm³ that give the coefficient the carriers' own sign, and leave the Fermi level within 0.5 eV of the gap. At 900 K it is still rising at one of those limits.", "The remaining notes are on the crystal's structure and ground state.", "The ground state's bands, in r²SCAN, touch or overlap only slightly, and that functional can close a real gap."]}, "run_times": {"this_property": ["r²SCAN+SOC single point with band energies, 6 runs (11 atoms, 400 k-points): from 58 s (bands at 132 k-points) to 2.0 min (bands at 82 k-points) on 16 vCPUs, summing to 8.2 min.", "Gaussian-process model of a hybrid's correction to the bands, 4 runs: 2 to 3 s each on 4 vCPUs (AMD EPYC), summing to 9 s.", "HSE06+SOC single point with band energies, 3 runs (11 atoms, 36 k-points, light settings): from 7.8 min (bands at 25 k-points) to 9.4 min (bands at 20 k-points) on 16 vCPUs, summing to 26 min.", "BoltzTraP2, band interpolation and Boltzmann transport (11 atoms, 9 bands, 307 irreducible k-points): 32 s on 4 vCPUs (AMD EPYC).", "BoltzTraP2, band interpolation and search for valleys (11 atoms, 9 bands, 307 irreducible k-points): 22 s on 4 vCPUs (AMD EPYC).", "Together these used 9.2 vCPU-hours."]}}